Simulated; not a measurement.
{"formula": "Zr4TiCo", "space_group": "P4/mcc", "property": "relaxed structure and formation energy", "method": {"name": "r²SCAN", "program": "dft", "known_error": "On alloys and other crystals with few anions or none in our tests, it missed measured formation enthalpies by 0.05 eV per atom and volumes by 1.5% on average. Its competing phases and elements may have used any of our builds. Put on one zero, their energies agreed within 0.13 meV per atom in nine of ten, but about one magnetic run in fifty ended in another state."}, "notes": ["A learned potential took the relaxation's first steps, and DFT finished it. No distortion of lower symmetry was looked for, except any that an order of spins or orbitals brings, so the crystal may be unstable against one.", "The hull is built from a list of measured and predicted phases of these elements, in the same method. Most of those were relaxed by a learned potential and then loosely by DFT, which in a few left the potential's cell as it was.", "In our tests the cohesive energies of 22 transition metals missed by 0.4 eV per atom on average, and a compound carries its elements' errors in proportion.", "The states at the Fermi level are averaged over about 0.1 eV.", "The formation energy is relative to ω-Zr (lower in r²SCAN than its usual form), ω-Ti (lower in r²SCAN than its usual form) and ferromagnetic fcc Co (lower in r²SCAN than its usual form).", "Our list of phases has no other structure of this formula, so none was compared.", "r²SCAN puts the magnetic metals Cr, Fe and Co too low in energy beside many of their compounds, so one that has been made can seem unstable, most of all where that element is among its competing phases. In our tests, the formation energies of CoSb, Co₂P, Zr₂Co, HfCo₂, FeGe, FeSi and Cr₃Si lay about 0.1 to 0.2 eV per atom above measured ones, but those of Pt's alloys with Cr or Fe (CrPt₃, FePt, FePt₃ and Fe₃Pt) lay about as far below."], "values": {"formation_energy_eV_per_atom": 0.0, "energy_above_hull_meV_per_atom": 136, "cohesive_energy_eV_per_atom": 5.36, "band_gap_eV": 0.0, "states_at_fermi_level_per_eV_per_atom": 0.94, "unenhanced_sommerfeld_coefficient_mJ_per_K2_per_mol_of_atoms": 2.22, "density_g_per_cm3": 6.48, "volume_Å3_per_atom": 20.13, "magnetic_order": "none", "dimensions_of_bonding": 3, "is_polar": false, "nearest_neighbours_Å": {"Zr–Co": 2.67, "Ti–Ti": 2.8}, "neighbours": {"Zr": "2 Co at 2.67 Å (63° apart), 2 Ti at 2.97 Å and 11 Zr at 3.10 to 3.71 Å", "Ti": "2 Ti at 2.80 Å and 8 Zr at 2.97 Å", "Co": "8 Zr at 2.67 Å and 2 Co at 2.80 Å"}, "lowest_mixture_of_other_formulas": [{"formula": "Zr", "share_of_atoms": 0.667}, {"formula": "TiCo", "space_group": "Pm-3m", "share_of_atoms": 0.333, "formation_energy_eV_per_atom": -0.408, "structure_is_from": "the Materials Project"}], "energy_above_that_mixture_meV_per_atom": 136}, "structure": {"cell": {"a": 6.568, "c": 5.601}, "sites": [["Zr", "8m", 0.1853, 0.354, 0], ["Ti", "2a", 0, 0, 0.25], ["Co", "2c", 0.5, 0.5, 0.25]], "relaxed_in": "r²SCAN", "before_relaxation": {"source": "a calculated one from the Alexandria database", "space_group": "P4/mcc", "cell": {"a": 6.588, "c": 5.591}, "sites": [["Zr", "8m", 0.184, 0.352, 0], ["Ti", "2a", 0, 0, 0.25], ["Co", "2c", 0.5, 0.5, 0.25]]}}, "notes_on_the_results": {"notes": ["No lower state came from starting with parallel or opposed spins."]}, "run_times": {"relaxation_and_ground_state": ["The learned potential PET-OMat, first guess at the structure, which DFT may not use (12 atoms): 8 s on 4 vCPUs (AMD EPYC).", "r²SCAN single point, 8 runs (12 atoms): from 16 s (360 k-points) to 93 s (128 k-points, spin-polarised, light settings) on 4 vCPUs, summing to 5.1 min.", "r²SCAN single point, 8 runs (24 atoms, spin-polarised, light settings): from 25 s to 60 s (both of those: 64 k-points) on 16 vCPUs (Intel Xeon), summing to 4.8 min.", "r²SCAN relaxation (12 atoms, 160 k-points, 5 steps): 13 s on 16 vCPUs (Intel Xeon).", "r²SCAN single point with band energies (12 atoms, 180 k-points, bands at 108 k-points): 18 s on 16 vCPUs (Intel Xeon).", "Together these used 1.8 vCPU-hours."]}}